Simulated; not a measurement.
{"formula": "CdBeTe2", "space_group": "I-42d", "property": "second-order optical susceptibility", "method": {"name": "r²SCAN perturbation theory to third order, for the electrons at low frequency with the ions held, on the structure from r²SCAN+rVV10", "program": "The DFT code, with our own scripts for the figures over directions", "known_error": "In our tests on 17 crystals with gaps over 1.5 eV in r²SCAN, a main entry was typically 15% from the one measured with infrared light and at worst 3 times it, in NaNO₂, and small entries were far rougher."}, "notes": ["The response has local fields but no excitons, and keeps r²SCAN's own gap, which is about 2.4 eV on its k-mesh, though a mesh can miss the band edges.", "d is half of χ⁽²⁾, in Voigt's notation with x, y and z along a, b and c. Symmetry, and Kleinman's at low frequency, gives the entries that aren't listed, and all change sign in the inverted crystal.", "A powder's d is Kurtz and Perry's root mean square over orientations, which ignores phase matching. The largest d is a size, without its sign.", "Miller's ratio is the powder's d over the cube of the mean linear susceptibility.", "A direction in square brackets is a lattice vector's.", "The values leave out spin–orbit coupling.", "The remaining notes are on the crystal's structure and ground state.", "The gap in r²SCAN+rVV10 is typically 20 to 30% too narrow, by our tests.", "With spin–orbit coupling a gap in r²SCAN+rVV10 is usually too narrow, so it needn't be nearer the real one than the gap without."], "structure": {"cell": {"a": 6.141, "c": 11.774}, "sites": [["Cd", "4a", 0, 0, 0], ["Be", "4b", 0, 0, 0.5], ["Te", "8d", 0.3002, 0.25, 0.125]], "relaxed_in": "r²SCAN+rVV10", "starting_structure": "a calculated one from the Alexandria database"}, "values": {"powder_d_pm_per_V": 27.3, "largest_d_with_pump_and_harmonic_polarised_alike_pm_per_V": 37.3, "light_polarised_for_that_d": "along [221]", "d_pm_per_V": {"d14": 32.3}, "refractive_indices_for_light_polarised": {"across c": 2.745, "along c": 2.652}, "miller_ratio_pm_per_V": 0.106}, "ground_state": {"method": "r²SCAN+rVV10", "program": "dft", "energy_above_hull_meV_per_atom": 18, "magnetic_order": "none"}, "run_times": {"this_property": ["r²SCAN DFPT Raman tensors and χ⁽²⁾ with their ground state (8 atoms, 4×4×4 k-mesh, 7×7×7 k-mesh for the density and further k-points of its own for the field's response): 88 s on 16 vCPUs (AMD EPYC)."]}}